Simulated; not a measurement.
{"formula": "PbFeO(BO3)", "space_group": "Pnma", "property": "relaxed structure and ground state", "method": {"name": "AM05", "program": "VASP 6.6.1", "in_general": "The crystal is relaxed with density functional theory in VASP, a plane-wave PAW code, using AM05, a GGA functional, with spin. DFT starts from a learned potential's guess (PET-MAD or PET-OMat) where that lies near the starting structure, and from the starting structure too where the guess goes far. A few collinear magnetic orders are tried wherever a moment survives, and the relaxation keeps the starting symmetry unless such an order lowers it. All this is at 0 K, for perfectly ordered crystals, without zero-point energy, spin–orbit coupling, a Hubbard U or long-range dispersion forces. VASP gives the energies, forces and stresses, and our own optimiser moves the atoms and the cell, with the stress corrected for the finite cutoff.", "caveats": ["Spin–orbit coupling, which is left out, may narrow or close this gap. In our tests on 186 insulators with lead, pooled over methods from PBE and r²SCAN to hybrids and G₀W₀, it took 0.3 eV off the gap in the median, and up to 1.4."]}, "structure": {"cell": {"a": 6.877, "b": 5.929, "c": 8.57}, "sites": [["Pb", "4c", 0.0529, 0.25, 0.35], ["Fe", "4a", 0, 0, 0], ["B", "4c", 0.2832, 0.25, 0.765], ["O", "4c", 0.1958, 0.25, 0.9095], ["O", "4c", 0.395, 0.25, 0.3949], ["O", "8d", 0.1704, 0.5476, 0.1923]], "relaxed_in": "AM05", "starting_structure": "a measured one from the Crystallography Open Database", "before_relaxation": {"space_group": "Pnma", "cell": {"a": 7.009, "b": 5.941, "c": 8.334}, "sites": [["Pb", "4c", 0.0562, 0.25, 0.357], ["Fe", "4a", 0, 0, 0], ["B", "4c", 0.28, 0.25, 0.7657], ["O", "4c", 0.182, 0.25, 0.9106], ["O", "4c", 0.3929, 0.25, 0.3845], ["O", "8d", 0.1697, 0.5494, 0.195]]}}, "values": {"volume_Å3_per_atom": 12.48, "density_g_per_cm3": 6.42, "band_gap_eV": 0.3, "least_direct_gap_eV": 0.3, "magnetic_order": "antiferromagnetic", "net_spin_moment_μB_per_formula_unit": 0.0, "largest_atomic_spin_moment_μB": 3.4}, "measured": ["Measured at an unlisted temperature: a = 7.009 Å, b = 5.941 Å and c = 8.334 Å (Park et al., Chemistry of Materials, 2003; COD 4000265). The relaxed volume is 0.7% larger. In the measured cell, the relaxed fractional coordinates put every atom within 0.10 Å of its measured place."], "notes_on_the_results": {"notes": ["Relaxed PbFeO(BO₃): space group Pnma, 28 atoms in the primitive cell, 12.48 Å³ per atom, 6.42 g/cm³", "Neighbours: Pb has 4 O (3 at 2.36 and 1 at 2.38 Å) [PbO₄, all to one side, with angles of 69, 76, 97 and 127°]. Fe has 6 O (2 at 1.88, 2 at 2.04 and 2 at 2.15 Å) [FeO₆ octahedron, uneven bonds, angles 83 to 97°]. B has 3 O (1 at 1.38 and 2 at 1.39 Å). O1 has 1 B at 1.38 Å and 2 Fe at 2.15 Å. O2 has 2 Fe at 1.88 Å (104° apart) and 2 Pb at 2.36 and 2.38 Å. O3 has 1 B at 1.39 Å, 1 Fe at 2.04 Å (B–O–Fe 128°) and 1 Pb at 2.36 Å. The shortest Fe–Fe distance is 2.96 Å, Pb–Fe 3.37 Å and Pb–Pb 3.84 Å.", "Elemental O couldn't be calculated in AM05, so there is no formation energy.", "Magnetism: antiferromagnetic, with no net moment. Spins are opposed in all of the Fe–Fe pairs at 2.96 Å. The spins form alternating (010) layers, 3.0 Å apart. The moments within atomic spheres, whose radii are about 0.4 of each atom's shortest bond and so grow with it, are Fe ±3.40, O3 ±0.05 μB.", "This is the lowest state found from 13 collinear starts. On the structure relaxed from parallel spins, rougher runs with fewer k-points give the states these energies in meV per Fe, by the share of Fe–Fe pairs that are opposed: this order (all at 2.93 Å, none at 5.50 Å and none at 6.90 Å), −185; all at 2.93 Å, half at 5.50 Å and none at 6.90 Å, −176; all at 2.93 Å, half at 5.50 Å and all at 6.90 Å, −176; all at 2.93 Å, all at 5.50 Å and none at 6.90 Å, −160; parallel, 0. With each relaxed and with the full k-points, this state lies 196 meV per Fe below parallel spins. The list leaves out further states, from −100 up.", "Band gap (AM05): 0.30 eV, direct, at the zone-boundary point k = (0, 0.5, 0). Spin–orbit coupling, which is left out, may narrow or close this gap. In our tests on 186 insulators with lead, pooled over methods from PBE and r²SCAN to hybrids and G₀W₀, it took 0.3 eV off the gap in the median, and up to 1.4. Here k is in the reciprocal axes of the conventional cell."]}, "run_times": {"this_calculation": ["The learned potential PET-OMat, first guess at the structure, which DFT may not use (28 atoms): 12 s on 4 vCPUs (Intel Xeon).", "VASP, AM05 single point, 19 runs: from 89 s (28 atoms, 54 k-points, light settings) to 45 min (56 atoms, 24 k-points, spin-polarised, light settings) on 32 vCPUs, summing to 4.1 h.", "The learned potential PET-OMat, finite-difference Hessian to precondition DFT's relaxation, 5 runs: from 12 s (28 atoms) to 23 s (56 atoms) on 4 vCPUs (AMD EPYC), summing to 87 s.", "VASP, AM05 relaxation, 5 runs: from 9.9 min (28 atoms, 36 k-points, spin-polarised, 4 steps) to 1.9 h (56 atoms, 16 k-points, spin-polarised, 5 steps) on 32 vCPUs (AMD EPYC), summing to 4.2 h.", "VASP, AM05 single point with band energies (28 atoms, 72 k-points, bands at 187 k-points, spin-polarised): 58 min on 32 vCPUs (AMD EPYC).", "Together these used 298 vCPU-hours."]}}